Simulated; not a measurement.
{"formula": "Ti3Mn4Al", "space_group": "P4/mmm", "property": "altermagnetism and spin splitting", "method": {"name": "r²SCAN", "program": "dft", "known_error": "Its classing of a given order agreed with a second analysis for all 137 antiferromagnets in our tests, so it is as sure as the calculated order and structure."}, "notes": ["The remaining notes are on the crystal's structure and ground state.", "r²SCAN can give a metal moments that are too large, or that the real one lacks, and can choose the wrong order.", "r²SCAN's large moments on Mn made several metals' volumes over 5% too large in our tests."], "caution": "The crystal's structure or ground state is in some doubt; see the notes after the results.", "structure": {"cell": {"a": 3.124, "c": 11.853}, "sites": [["Ti", "1a", 0, 0, 0], ["Ti", "2g", 0, 0, 0.2546], ["Mn", "2h", 0.5, 0.5, 0.1285], ["Mn", "2h", 0.5, 0.5, 0.3753], ["Al", "1b", 0, 0, 0.5]], "relaxed_in": "r²SCAN", "starting_structure": "a calculated one from the Alexandria database"}, "values": {"is_altermagnet": false, "largest_spin_moment_within_a_sphere_μB": 3.09}, "ground_state": {"method": "r²SCAN", "program": "dft", "energy_above_hull_meV_per_atom": 51, "magnetic_order": "antiferromagnetic", "kind_of_order_is_decided_in_this_method": false}, "notes_on_the_results": {"notes": ["In the calculated order, spins are parallel out to 2.93 Å, and opposed in all of the Mn2–Mn2 pairs at 2.96 Å and in none of the Mn1–Mn1 pairs at 3.05 Å. An element's sites are numbered as they come in the structure. The real crystal's pattern can be another.", "It isn't an altermagnet, since a translation takes one spin's atoms to the other's, which makes the two spins' bands the same at every k-point. None of the orders that were searched is one.", "The remaining notes are on the crystal's structure and ground state.", "The magnetic order is undecided, since the lowest states are too close to rank with confidence."]}}